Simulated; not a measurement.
{"material": "amorphous SiO₂/largely crystalline HfO₂ with an oxide layer of 50% Hg and 50% Yb", "family": "dipole layers between amorphous silica and largely crystalline hafnia", "design": {"dopant": "Yb", "codopant": "Hg", "share": 50}, "added_cations_1e14_per_cm2": {"Hg": 3.63, "Yb": 3.63}, "method": "Learned potentials made this structure. NEP89 quenched the two films, and PET-MAD relaxed them, and then, with every mass set to 25 u, melted the middle of the stack at 5000 K, held it at 3200 K for 4.5 ps, cooled it to 1400 K in 9 ps and then to 100 K, and relaxed it. r²SCAN in VASP at 420 eV (PAW, Γ point, dipole correction) then relaxed it for up to 12 steps, towards 0.12 eV/Å. Atoms tagged 0 stayed where the potentials put them, and those tagged 2 moved as one body. A threshold shift is the vacuum step of a blank, which is the same stack with a layer of HfO₂, less this stack's. The learned potential is poor for open 4f shells, so it melted Lu in place of Yb, and only the DFT relaxation tells the two apart. There Yb is trivalent, with its 4f electrons held in the core, so their levels are left out of the gap. Our DFT code has no PAW file of Eu, Gd or Yb with 4f in the core, so VASP calculated these cells. The undoped ones are our DFT code's.", "check_against_measurements": "This method missed its check: for six elements, differences between mean shifts were 0.32 V off, where 0.25 was allowed and predicting no change gives 0.44. That supports a large change's direction, and not its size. The other quantities are unchecked. No measured shift was compared for Hg. No measured shift was compared for Yb.", "limits": "There is no silicon channel, gate metal or fixed charge, and the layer was put at the interface by hand. The potentials have no explicit long-range electrostatics. PET-MAD's energies favour large dipoles more than r²SCAN's do, so it probably exaggerates differences between layers. The slab's free faces can set its gap. The melt's height is fixed by an assumed volume for each oxide, which the added thickness mostly repeats.", "note": "This is one small glass. Its step scatters from glass to glass by 0.6 to 1.2 V, depending on the layer, so only the mean of many is a prediction. A state's shares are of its weight inside VASP's PAW spheres, and another division would give other shares.", "zero_of_the_shifts": "The blank only adds HfO₂ to HfO₂, which should shift nothing, yet its vacuum step lies 0.26 ± 0.05 V from that of the stack with no layer, for an unknown cause. So the zero of these shifts is unsure by about that much, and those from the blank were mostly more negative than the measured ones.", "r2SCAN": {"vacuum_step_hafnia_less_silica_eV": -1.958, "slab_gap_eV": 3.013, "highest_filled_state_shares": {"O": 0.72, "Si": 0.0, "Hf": 0.02, "Hg": 0.24, "Yb": 0.02}, "lowest_empty_state_shares": {"O": 0.45, "Si": 0.02, "Hf": 0.04, "Hg": 0.45, "Yb": 0.04}, "threshold_shift_V": 0.35, "largest_force_left_eV_per_angstrom": 0.14, "dopants": {"Hg": {"effective_coordination_number": 2.64, "oxygen_bond_angstrom": 2.117, "share_of_its_oxygens_on_Si": 0.56, "share_of_its_oxygens_on_Hf": 0.33}, "Yb": {"effective_coordination_number": 5.09, "oxygen_bond_angstrom": 2.212, "share_of_its_oxygens_on_Si": 0.52, "share_of_its_oxygens_on_Hf": 0.57}}, "Si_O_Si_bridges": 39, "oxygens_on_one_Si": 18, "O_O_bonds": 0}, "structure_from_the_learned_potentials": {"cell_angstrom": [10.5, 10.5, 29.0], "elements": "O O O Si O Si O Si O O O Si Si O Si O Si O O Si O O O Si Si O O O Si Si O Si O Si O Si O Si O Si O O Si O Si O O O O Si O O O O O O O O O O Si O Si O Si O O O O O Si O Hf Hf O Hf O O O O O O Hf O Hf Hf O Hf O Hf O O O O O Hf Hf Hf O O Hf O Hf O O O O Hf Hf O O O Hf O O O Hf O O Hf O O O Hf O O O O O O Hf O Hf O O O Hf O O Hf O O Hf O O O O O Hg O O O Hg Yb O Yb Yb O Hg Hg O Yb", "tags": "111010011010001111101001000000111001010101100100101101010011110010001110222112122122121111221112111212121121212122121122212221212111212212121221111111111111111111", "positions_angstrom": [[2.31, 5.465, 9.717], [3.217, 1.524, 11.994], [4.564, 0.385, 9.92], [3.048, 6.274, 8.515], [5.887, 6.076, 10.043], [3.704, 4.766, 6.05], [3.866, 1.414, 7.56], [3.218, 0.361, 10.857], [9.585, 5.459, 14.189], [5.513, 8.206, 5.435], [6.814, 5.106, 12.311], [8.765, 9.824, 6.368], [5.03, 0.634, 8.377], [2.208, 0.648, 5.611], [1.918, 8.313, 11.573], [6.165, 8.431, 12.467], [5.666, 7.339, 9.035], [8.013, 9.911, 11.341], [8.455, 1.609, 9.905], [8.962, 6.721, 6.559], [2.157, 3.439, 13.684], [8.94, 5.704, 7.839], [10.147, 10.12, 5.524], [8.76, 4.751, 15.387], [7.987, 1.631, 8.355], [7.657, 6.452, 5.589], [0.04, 3.918, 8.996], [5.44, 9.821, 7.486], [5.764, 9.775, 5.879], [8.961, 4.293, 8.635], [3.068, 9.499, 11.731], [7.144, 8.588, 11.181], [2.01, 0.515, 9.8], [3.611, 1.467, 5.96], [2.461, 5.691, 5.447], [2.71, 4.117, 15.138], [8.666, 0.412, 7.558], [0.684, 0.657, 18.663], [1.766, 6.825, 7.694], [1.046, 9.826, 9.252], [6.324, 6.992, 7.633], [8.075, 4.595, 9.974], [2.715, 3.074, 12.168], [6.371, 1.542, 8.427], [6.106, 6.777, 6.027], [9.857, 1.173, 12.113], [8.414, 3.063, 7.705], [5.112, 5.533, 5.624], [1.527, 8.45, 9.97], [1.471, 6.856, 6.085], [6.339, 8.61, 9.771], [10.092, 10.138, 9.849], [4.819, 0.511, 5.283], [1.85, 3.794, 16.49], [8.879, 8.308, 6.964], [4.083, 3.94, 11.873], [3.632, 4.993, 7.67], [3.628, 3.132, 5.638], [2.584, 6.879, 11.924], [0.16, 5.426, 11.284], [9.152, 0.478, 10.849], [7.966, 7.136, 11.241], [1.202, 9.896, 6.03], [1.726, 8.403, 5.55], [7.252, 5.655, 10.87], [1.096, 9.805, 7.634], [4.09, 7.516, 8.714], [7.354, 10.024, 5.551], [6.554, 1.514, 13.862], [1.632, 3.325, 11.025], [0.995, 4.599, 10.207], [10.402, 6.494, 5.817], [4.19, 9.345, 23.283], [9.446, 9.34, 23.295], [5.336, 0.592, 23.717], [3.399, 9.094, 19.631], [4.305, 4.635, 19.146], [0.41, 2.34, 21.898], [9.503, 7.799, 17.09], [5.662, 5.844, 21.898], [5.332, 4.095, 23.712], [4.298, 7.29, 19.749], [4.186, 5.841, 23.282], [8.192, 2.34, 21.712], [5.861, 0.406, 18.486], [1.528, 0.592, 22.18], [9.539, 3.955, 19.652], [3.784, 7.007, 15.982], [2.506, 6.708, 17.624], [8.929, 5.824, 19.75], [0.413, 9.342, 21.9], [8.188, 5.844, 21.711], [1.682, 0.735, 19.99], [4.527, 9.469, 17.883], [7.692, 5.97, 18.261], [1.522, 7.591, 22.176], [3.238, 10.456, 16.695], [5.794, 6.03, 19.109], [2.027, 9.328, 18.127], [2.896, 0.597, 23.655], [0.457, 3.788, 17.981], [0.09, 7.586, 23.71], [2.662, 5.824, 19.445], [5.332, 7.592, 23.713], [6.993, 2.066, 17.851], [7.351, 0.593, 20.027], [8.15, 0.592, 23.673], [7.528, 7.602, 16.79], [4.187, 2.341, 23.284], [7.205, 9.341, 18.03], [2.935, 5.838, 21.693], [9.703, 7.676, 19.871], [1.524, 4.09, 22.177], [2.941, 9.353, 21.695], [3.107, 8.774, 15.581], [5.668, 9.345, 21.903], [8.118, 2.548, 19.486], [7.043, 7.553, 20.13], [2.893, 4.093, 23.651], [9.444, 2.338, 23.294], [0.407, 5.839, 21.894], [5.457, 6.831, 17.282], [8.147, 7.593, 23.668], [6.778, 4.093, 22.194], [0.089, 4.089, 23.712], [9.584, 4.305, 16.703], [2.94, 2.34, 21.694], [7.31, 8.471, 15.088], [2.893, 7.594, 23.645], [6.963, 4.178, 20.057], [8.377, 9.178, 19.645], [0.419, 5.784, 18.709], [9.442, 5.838, 23.293], [4.512, 0.419, 19.987], [8.146, 4.091, 23.668], [8.196, 9.35, 21.712], [0.581, 7.843, 18.264], [0.094, 0.589, 23.715], [1.803, 7.67, 20.092], [6.782, 0.593, 22.197], [4.404, 1.628, 17.641], [5.666, 2.342, 21.904], [6.777, 7.593, 22.195], [1.839, 3.903, 19.743], [2.525, 5.743, 14.838], [1.66, 1.187, 17.447], [4.272, 3.725, 15.318], [7.92, 3.403, 14.938], [5.519, 9.827, 13.929], [10.146, 9.889, 18.786], [10.069, 1.903, 18.619], [0.654, 8.256, 12.565], [4.417, 6.102, 12.571], [0.766, 6.212, 13.099], [7.592, 5.854, 15.66], [7.164, 6.815, 13.776], [3.383, 2.347, 19.491], [4.665, 0.56, 15.377], [8.828, 2.241, 13.469], [5.606, 2.832, 12.705], [5.174, 6.73, 14.493], [5.813, 2.401, 15.824]]}, "structure_after_r2SCAN": {"cell_angstrom": [10.5, 10.5, 29.0], "elements": "O O O Si O Si O Si O O O Si Si O Si O Si O O Si O O O Si Si O O O Si Si O Si O Si O Si O Si O Si O O Si O Si O O O O Si O O O O O O O O O O Si O Si O Si O O O O O Si O Hf Hf O Hf O O O O O O Hf O Hf Hf O Hf O Hf O O O O O Hf Hf Hf O O Hf O Hf O O O O Hf Hf O O O Hf O O O Hf O O Hf O O O Hf O O O O O O Hf O Hf O O O Hf O O Hf O O Hf O O O O O Hg O O O Hg Yb O Yb Yb O Hg Hg O Yb", "tags": "111010011010001111101001000000111001010101100100101101010011110010001110222112122122121111221112111212121121212122121122212221212111212212121221111111111111111111", "positions_angstrom": [[2.302, 5.449, 9.688], [3.279, 1.528, 11.985], [4.574, 0.366, 9.911], [3.048, 6.274, 8.515], [5.915, 6.075, 10.039], [3.704, 4.766, 6.05], [3.866, 1.414, 7.56], [3.245, 0.351, 10.865], [9.878, 5.312, 14.143], [5.513, 8.206, 5.435], [6.967, 5.098, 12.276], [8.765, 9.824, 6.368], [5.03, 0.634, 8.377], [2.208, 0.648, 5.611], [2.043, 8.262, 11.548], [6.392, 8.285, 12.453], [5.668, 7.34, 9.033], [8.088, 9.878, 11.326], [8.489, 1.575, 9.899], [8.962, 6.721, 6.559], [2.349, 3.544, 13.609], [8.94, 5.704, 7.839], [10.147, 10.12, 5.524], [9.097, 4.62, 15.378], [7.987, 1.631, 8.355], [7.657, 6.452, 5.589], [0.04, 3.918, 8.996], [5.44, 9.821, 7.486], [5.764, 9.775, 5.879], [8.961, 4.293, 8.635], [3.139, 9.483, 11.735], [7.271, 8.531, 11.109], [2.009, 0.489, 9.835], [3.611, 1.467, 5.96], [2.461, 5.691, 5.447], [3.055, 4.112, 15.042], [8.666, 0.412, 7.558], [1.165, 0.615, 18.5], [1.766, 6.825, 7.694], [1.083, 9.788, 9.245], [6.324, 6.992, 7.633], [8.062, 4.519, 9.953], [2.856, 3.105, 12.078], [6.371, 1.542, 8.427], [6.106, 6.777, 6.027], [10.055, 1.068, 11.997], [8.414, 3.063, 7.705], [5.112, 5.533, 5.624], [1.597, 8.423, 9.966], [1.471, 6.856, 6.085], [6.371, 8.604, 9.76], [10.095, 10.037, 9.774], [4.819, 0.511, 5.283], [2.229, 3.784, 16.407], [8.879, 8.308, 6.964], [4.203, 3.971, 11.746], [3.632, 4.993, 7.67], [3.628, 3.132, 5.638], [2.778, 6.831, 11.805], [0.228, 5.39, 11.318], [9.222, 0.424, 10.785], [8.102, 7.089, 11.072], [1.202, 9.896, 6.03], [1.726, 8.403, 5.55], [7.303, 5.638, 10.808], [1.096, 9.805, 7.634], [4.09, 7.516, 8.714], [7.354, 10.024, 5.551], [6.782, 1.57, 13.669], [1.706, 3.311, 10.991], [1.017, 4.573, 10.193], [10.402, 6.494, 5.817], [4.713, 9.294, 23.103], [9.97, 9.29, 23.115], [5.859, 0.541, 23.537], [3.917, 9.038, 19.477], [4.792, 4.594, 18.97], [0.933, 2.289, 21.718], [9.996, 7.717, 16.968], [6.185, 5.793, 21.718], [5.856, 4.044, 23.532], [4.804, 7.231, 19.625], [4.709, 5.791, 23.102], [8.715, 2.29, 21.532], [6.35, 0.358, 18.288], [2.05, 0.541, 22.0], [10.009, 3.922, 19.546], [4.263, 6.991, 15.898], [2.988, 6.686, 17.506], [9.446, 5.807, 19.591], [0.936, 9.291, 21.72], [8.711, 5.793, 21.531], [2.181, 0.706, 19.815], [5.002, 9.404, 17.762], [8.176, 5.931, 18.145], [2.045, 7.54, 21.996], [3.709, 10.396, 16.574], [6.287, 5.98, 18.977], [2.535, 9.28, 17.993], [3.419, 0.546, 23.476], [0.896, 3.751, 17.902], [0.612, 7.536, 23.53], [3.165, 5.779, 19.298], [5.855, 7.542, 23.534], [7.454, 2.031, 17.716], [7.841, 0.538, 19.848], [8.674, 0.542, 23.494], [8.018, 7.552, 16.665], [4.71, 2.291, 23.105], [7.7, 9.286, 17.868], [3.458, 5.788, 21.514], [10.21, 7.655, 19.73], [2.047, 4.039, 21.998], [3.464, 9.302, 21.515], [3.611, 8.753, 15.436], [6.19, 9.294, 21.723], [8.6, 2.504, 19.324], [7.555, 7.518, 19.969], [3.416, 4.043, 23.471], [9.967, 2.287, 23.115], [0.93, 5.788, 21.715], [5.933, 6.81, 17.18], [8.67, 7.542, 23.488], [7.301, 4.042, 22.014], [0.612, 4.038, 23.533], [9.957, 4.189, 16.672], [3.463, 2.289, 21.514], [7.844, 8.343, 14.938], [3.416, 7.543, 23.466], [7.43, 4.108, 19.906], [8.872, 9.141, 19.475], [0.895, 5.746, 18.564], [9.965, 5.788, 23.114], [5.032, 0.375, 19.821], [8.669, 4.041, 23.488], [8.719, 9.299, 21.532], [1.074, 7.806, 18.128], [0.617, 0.538, 23.535], [2.313, 7.619, 19.931], [7.305, 0.543, 22.018], [4.841, 1.596, 17.526], [6.19, 2.292, 21.724], [7.3, 7.542, 22.015], [2.331, 3.87, 19.62], [2.935, 5.75, 14.81], [2.099, 1.102, 17.244], [4.581, 3.597, 15.156], [8.26, 3.269, 14.946], [6.003, 9.767, 13.875], [10.641, 9.835, 18.62], [10.541, 1.853, 18.514], [0.828, 8.132, 12.592], [4.6, 6.23, 12.598], [1.056, 6.094, 13.09], [7.946, 5.742, 15.623], [7.594, 6.666, 13.686], [3.901, 2.313, 19.345], [5.384, 0.407, 15.494], [9.094, 2.147, 13.395], [5.755, 2.84, 12.51], [5.601, 6.565, 14.451], [6.231, 2.392, 15.679]]}, "run_times": ["melt and quench of 2 cells with the learned potential PET-MAD, 64 runs (162 atoms): 2,066 to 5,110 s each on 4 vCPUs (AMD EPYC, Intel Xeon).", "r²SCAN relaxation in VASP, 114 runs (162 atoms): 1,235 to 19,064 s each on 16 vCPUs (AMD EPYC, Intel Xeon).", "HSE06 single point in VASP, 3 runs (162 atoms): 1,603 to 1,974 s each on 16 vCPUs (AMD EPYC)."]}